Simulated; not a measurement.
{"material": "amorphous In₀.₈Hf₀.₂O₁.₆ on GaN", "family": "amorphous insulators on GaN and silicon carbide", "design": {"channel": "GaN", "host": "In", "guest": "Hf", "share": 0.2, "nitrogen": 0}, "what": "one periodic stack of partly crystallised In₀.₈Hf₀.₂O₁.₆ and GaN(0001), with two interfaces", "formula": "Ga120Hf9In36H18N120O81", "method": "Quenched from the melt with the learned potential PET-MAD, and partly relaxed in r²SCAN with the channel's inner planes held. The barriers use this stack's line-up, HSE06 edges for the channel, and dielectric-dependent PBE0 edges for the vibrating glass. The channel is two mirrored halves, whose backs are capped with hydrogen and face each other across a gap.", "check_against_measurements": {"summary": "Barriers for holes were compared with 18 photoemission values from three groups, mostly of simple oxides on GaN. A change of insulator within one group's values was 0.63 eV off, against 1.03 eV for predicting no change, but among the metal oxides alone it was hardly better than predicting no change. Barriers for electrons failed the same check (1.6 eV off, no better than no change), and oxynitrides, the interface's own dipole and the other properties are unchecked.", "properties": {"barrier for holes": {"bar": "missed, with an error in a change of 0.63 eV, where 0.5 was allowed and predicting no change gives 1.03", "least_change_taken_as_resolved": "0.65 eV"}}, "failed": {"barrier for electrons": "an error in a change of 1.63 eV, against a bar of 0.50 and 1.60 for predicting no change"}}, "known_limit": "Against 12 measured cases on GaN and SiC, ten of this method's conduction edges were within about 0.8 eV, as often high as low. MgO's was about 3 eV too low, and that of an oxide of Al and Ti 1.5 eV too high. So a change in the barrier for electrons between insulators was no better than predicting none.", "caveats": ["By our own rule, a cell is partly crystallised if its cations' strongest Bragg peak is over half a perfect crystal's. Glassy ones have 0.15 to 0.4 of it, and some lie between.", "The hybrid's gaps of these glasses can miss those of real films by about 2 eV either way. Silica's is 9.9 eV against a measured 8.9 (Afanas'ev and Stesmans, 2000), and MgO's barriers on GaN are 2.3 eV for holes and 0.1 for electrons, against a measured 1.2 and 2.8 (Supardan and colleagues, 2019)."], "quench_ps": 13.8, "partly_crystallised": true, "strongest_bragg_peak_of_the_cations": 0.536, "barriers_ev": {"electrons": -1.003, "holes": 1.037}, "r2scan_gap_at_one_k_point_ev": 1.762, "largest_force_left_ev_angstrom": 0.101, "structure_from_learned_potential": {"lattice_angstrom": [[9.567, 5.524, 0.0], [-9.567, 5.524, 0.0], [0.0, 0.0, 47.219]], "sites_fractional": [["Ga", 0.0023, 0.4984, 0.5945], ["Ga", 0.1689, 0.8269, 0.5936], ["Ga", 0.9996, 0.9952, 0.5954], ["Ga", 0.1722, 0.3262, 0.5952], ["Ga", 0.3361, 0.6666, 0.595], ["Ga", 0.3275, 0.1551, 0.5921], ["Ga", 0.5012, 0.4982, 0.597], ["Ga", 0.6671, 0.8325, 0.5965], ["Ga", 0.4992, 0.9983, 0.5959], ["Ga", 0.6661, 0.3321, 0.5863], ["Ga", 0.8336, 0.6655, 0.5956], ["Ga", 0.8364, 0.1658, 0.5958], ["N", 0.1682, 0.6603, 0.5798], ["N", 0.3359, 0.9948, 0.5795], ["N", 0.1632, 0.1602, 0.5797], ["N", 0.3368, 0.4979, 0.5815], ["N", 0.5022, 0.8336, 0.5815], ["N", 0.4972, 0.3301, 0.5806], ["N", 0.6655, 0.6643, 0.5819], ["N", 0.8333, 0.9978, 0.5816], ["N", 0.6684, 0.1654, 0.5809], ["N", 0.8348, 0.4991, 0.5804], ["N", 0.9997, 0.8289, 0.5809], ["N", 0.0041, 0.3306, 0.5817], ["Ga", 0.1674, 0.6661, 0.5392], ["Ga", 0.3339, 0.9988, 0.539], ["Ga", 0.1649, 0.1658, 0.5391], ["Ga", 0.3338, 0.4998, 0.5401], ["Ga", 0.5005, 0.8331, 0.5401], ["Ga", 0.4978, 0.3336, 0.5386], ["Ga", 0.6662, 0.6666, 0.5404], ["Ga", 0.8334, 0.9992, 0.5402], ["Ga", 0.667, 0.1641, 0.5388], ["Ga", 0.8359, 0.5025, 0.5386], ["Ga", 0.0001, 0.8333, 0.5398], ["Ga", 0.0008, 0.3326, 0.5401], ["N", 0.0, 0.5, 0.5256], ["N", 0.1667, 0.8333, 0.5256], ["N", 0.0, 0.0, 0.5256], ["N", 0.1667, 0.3333, 0.5256], ["N", 0.3333, 0.6667, 0.5256], ["N", 0.3333, 0.1667, 0.5256], ["N", 0.5, 0.5, 0.5256], ["N", 0.6667, 0.8333, 0.5256], ["N", 0.5, 0.0, 0.5256], ["N", 0.6667, 0.3333, 0.5256], ["N", 0.8333, 0.6667, 0.5256], ["N", 0.8333, 0.1667, 0.5256], ["Ga", 0.0, 0.5, 0.4842], ["Ga", 0.1667, 0.8333, 0.4842], ["Ga", 0.0, 0.0, 0.4842], ["Ga", 0.1667, 0.3333, 0.4842], ["Ga", 0.3333, 0.6667, 0.4842], ["Ga", 0.3333, 0.1667, 0.4842], ["Ga", 0.5, 0.5, 0.4842], ["Ga", 0.6667, 0.8333, 0.4842], ["Ga", 0.5, 0.0, 0.4842], ["Ga", 0.6667, 0.3333, 0.4842], ["Ga", 0.8333, 0.6667, 0.4842], ["Ga", 0.8333, 0.1667, 0.4842], ["N", 0.1667, 0.6667, 0.4706], ["N", 0.3333, 1.0, 0.4706], ["N", 0.1667, 0.1667, 0.4706], ["N", 0.3333, 0.5, 0.4706], ["N", 0.5, 0.8333, 0.4706], ["N", 0.5, 0.3333, 0.4706], ["N", 0.6667, 0.6667, 0.4706], ["N", 0.8333, 1.0, 0.4706], ["N", 0.6667, 0.1667, 0.4706], ["N", 0.8333, 0.5, 0.4706], ["N", 0.0, 0.8333, 0.4706], ["N", 1.0, 0.3333, 0.4706], ["Ga", 0.1667, 0.6667, 0.4292], ["Ga", 0.3333, 1.0, 0.4292], ["Ga", 0.1667, 0.1667, 0.4292], ["Ga", 0.3333, 0.5, 0.4292], ["Ga", 0.5, 0.8333, 0.4292], ["Ga", 0.5, 0.3333, 0.4292], ["Ga", 0.6667, 0.6667, 0.4292], ["Ga", 0.8333, 1.0, 0.4292], ["Ga", 0.6667, 0.1667, 0.4292], ["Ga", 0.8333, 0.5, 0.4292], ["Ga", 0.0, 0.8333, 0.4292], ["Ga", 1.0, 0.3333, 0.4292], ["N", 0.0, 0.5, 0.4156], ["N", 0.1667, 0.8333, 0.4156], ["N", 0.0, 0.0, 0.4156], ["N", 0.1667, 0.3333, 0.4156], ["N", 0.3333, 0.6667, 0.4156], ["N", 0.3333, 0.1667, 0.4156], ["N", 0.5, 0.5, 0.4156], ["N", 0.6667, 0.8333, 0.4156], ["N", 0.5, 0.0, 0.4156], ["N", 0.6667, 0.3333, 0.4156], ["N", 0.8333, 0.6667, 0.4156], ["N", 0.8333, 0.1667, 0.4156], ["Ga", 0.0, 0.5, 0.3742], ["Ga", 0.1667, 0.8333, 0.3742], ["Ga", 0.0, 0.0, 0.3742], ["Ga", 0.1667, 0.3333, 0.3742], ["Ga", 0.3333, 0.6667, 0.3742], ["Ga", 0.3333, 0.1667, 0.3742], ["Ga", 0.5, 0.5, 0.3742], ["Ga", 0.6667, 0.8333, 0.3742], ["Ga", 0.5, 0.0, 0.3742], ["Ga", 0.6667, 0.3333, 0.3742], ["Ga", 0.8333, 0.6667, 0.3742], ["Ga", 0.8333, 0.1667, 0.3742], ["N", 0.1667, 0.6667, 0.3606], ["N", 0.3333, 1.0, 0.3606], ["N", 0.1667, 0.1667, 0.3606], ["N", 0.3333, 0.5, 0.3606], ["N", 0.5, 0.8333, 0.3606], ["N", 0.5, 0.3333, 0.3606], ["N", 0.6667, 0.6667, 0.3606], ["N", 0.8333, 1.0, 0.3606], ["N", 0.6667, 0.1667, 0.3606], ["N", 0.8333, 0.5, 0.3606], ["N", 0.0, 0.8333, 0.3606], ["N", 1.0, 0.3333, 0.3606], ["H", 0.3333, 1.0, 0.339], ["H", 0.1667, 0.1667, 0.339], ["H", 0.3333, 0.5, 0.339], ["H", 0.5, 0.8333, 0.339], ["H", 0.6667, 0.6667, 0.339], ["H", 0.6667, 0.1667, 0.339], ["H", 0.8333, 0.5, 0.339], ["H", 0.0, 0.8333, 0.339], ["H", 1.0, 0.3333, 0.339], ["Ga", 0.9982, 0.5065, 0.0004], ["Ga", 0.1672, 0.8385, 0.9983], ["Ga", 0.9999, 0.0039, 0.0], ["Ga", 0.1682, 0.3402, 0.0006], ["Ga", 0.3331, 0.6691, 0.0002], ["Ga", 0.3353, 0.1712, 0.9986], ["Ga", 0.5016, 0.5034, 0.9994], ["Ga", 0.6656, 0.8377, 0.9996], ["Ga", 0.4981, 0.0037, 0.0008], ["Ga", 0.6651, 0.3376, 0.0018], ["Ga", 0.8336, 0.6736, 0.0013], ["Ga", 0.8348, 0.1723, 0.0004], ["N", 0.1662, 0.6716, 0.013], ["N", 0.3323, 0.0039, 0.0134], ["N", 0.1673, 0.1714, 0.0127], ["N", 0.3341, 0.5033, 0.014], ["N", 0.4993, 0.8378, 0.0137], ["N", 0.4983, 0.3351, 0.0141], ["N", 0.6669, 0.6727, 0.0137], ["N", 0.8339, 0.0049, 0.0134], ["N", 0.6671, 0.1699, 0.0136], ["N", 0.8321, 0.505, 0.0144], ["N", 0.002, 0.8391, 0.0136], ["N", 0.0007, 0.3391, 0.0136], ["Ga", 0.167, 0.6678, 0.0545], ["Ga", 0.3328, 0.0004, 0.0546], ["Ga", 0.1672, 0.1673, 0.0544], ["Ga", 0.3338, 0.5004, 0.0549], ["Ga", 0.4999, 0.8338, 0.0548], ["Ga", 0.499, 0.3333, 0.0549], ["Ga", 0.6664, 0.6673, 0.0548], ["Ga", 0.8335, 0.0003, 0.0547], ["Ga", 0.6667, 0.1667, 0.055], ["Ga", 0.8335, 0.5007, 0.0553], ["Ga", 0.001, 0.8344, 0.0548], ["Ga", 0.0004, 0.3342, 0.0549], ["N", 0.0, 0.5, 0.0686], ["N", 0.1667, 0.8333, 0.0686], ["N", 0.0, 0.0, 0.0686], ["N", 0.1667, 0.3333, 0.0686], ["N", 0.3333, 0.6667, 0.0686], ["N", 0.3333, 0.1667, 0.0686], ["N", 0.5, 0.5, 0.0686], ["N", 0.6667, 0.8333, 0.0686], ["N", 0.5, 0.0, 0.0686], ["N", 0.6667, 0.3333, 0.0686], ["N", 0.8333, 0.6667, 0.0686], ["N", 0.8333, 0.1667, 0.0686], ["Ga", 0.0, 0.5, 0.11], ["Ga", 0.1667, 0.8333, 0.11], ["Ga", 0.0, 0.0, 0.11], ["Ga", 0.1667, 0.3333, 0.11], ["Ga", 0.3333, 0.6667, 0.11], ["Ga", 0.3333, 0.1667, 0.11], ["Ga", 0.5, 0.5, 0.11], ["Ga", 0.6667, 0.8333, 0.11], ["Ga", 0.5, 0.0, 0.11], ["Ga", 0.6667, 0.3333, 0.11], ["Ga", 0.8333, 0.6667, 0.11], ["Ga", 0.8333, 0.1667, 0.11], ["N", 0.1667, 0.6667, 0.1236], ["N", 0.3333, 1.0, 0.1236], ["N", 0.1667, 0.1667, 0.1236], ["N", 0.3333, 0.5, 0.1236], ["N", 0.5, 0.8333, 0.1236], ["N", 0.5, 0.3333, 0.1236], ["N", 0.6667, 0.6667, 0.1236], ["N", 0.8333, 1.0, 0.1236], ["N", 0.6667, 0.1667, 0.1236], ["N", 0.8333, 0.5, 0.1236], ["N", 0.0, 0.8333, 0.1236], ["N", 1.0, 0.3333, 0.1236], ["Ga", 0.1667, 0.6667, 0.165], ["Ga", 0.3333, 1.0, 0.165], ["Ga", 0.1667, 0.1667, 0.165], ["Ga", 0.3333, 0.5, 0.165], ["Ga", 0.5, 0.8333, 0.165], ["Ga", 0.5, 0.3333, 0.165], ["Ga", 0.6667, 0.6667, 0.165], ["Ga", 0.8333, 1.0, 0.165], ["Ga", 0.6667, 0.1667, 0.165], ["Ga", 0.8333, 0.5, 0.165], ["Ga", 0.0, 0.8333, 0.165], ["Ga", 1.0, 0.3333, 0.165], ["N", 0.0, 0.5, 0.1786], ["N", 0.1667, 0.8333, 0.1786], ["N", 0.0, 0.0, 0.1786], ["N", 0.1667, 0.3333, 0.1786], ["N", 0.3333, 0.6667, 0.1786], ["N", 0.3333, 0.1667, 0.1786], ["N", 0.5, 0.5, 0.1786], ["N", 0.6667, 0.8333, 0.1786], ["N", 0.5, 0.0, 0.1786], ["N", 0.6667, 0.3333, 0.1786], ["N", 0.8333, 0.6667, 0.1786], ["N", 0.8333, 0.1667, 0.1786], ["Ga", 0.0, 0.5, 0.22], ["Ga", 0.1667, 0.8333, 0.22], ["Ga", 0.0, 0.0, 0.22], ["Ga", 0.1667, 0.3333, 0.22], ["Ga", 0.3333, 0.6667, 0.22], ["Ga", 0.3333, 0.1667, 0.22], ["Ga", 0.5, 0.5, 0.22], ["Ga", 0.6667, 0.8333, 0.22], ["Ga", 0.5, 0.0, 0.22], ["Ga", 0.6667, 0.3333, 0.22], ["Ga", 0.8333, 0.6667, 0.22], ["Ga", 0.8333, 0.1667, 0.22], ["N", 0.1667, 0.6667, 0.2336], ["N", 0.3333, 1.0, 0.2336], ["N", 0.1667, 0.1667, 0.2336], ["N", 0.3333, 0.5, 0.2336], ["N", 0.5, 0.8333, 0.2336], ["N", 0.5, 0.3333, 0.2336], ["N", 0.6667, 0.6667, 0.2336], ["N", 0.8333, 1.0, 0.2336], ["N", 0.6667, 0.1667, 0.2336], ["N", 0.8333, 0.5, 0.2336], ["N", 0.0, 0.8333, 0.2336], ["N", 1.0, 0.3333, 0.2336], ["H", 0.3333, 1.0, 0.2552], ["H", 0.1667, 0.1667, 0.2552], ["H", 0.3333, 0.5, 0.2552], ["H", 0.5, 0.8333, 0.2552], ["H", 0.6667, 0.6667, 0.2552], ["H", 0.6667, 0.1667, 0.2552], ["H", 0.8333, 0.5, 0.2552], ["H", 0.0, 0.8333, 0.2552], ["H", 1.0, 0.3333, 0.2552], ["O", 0.8569, 0.5929, 0.8519], ["O", 0.089, 0.755, 0.7945], ["In", 0.6616, 0.1847, 0.9384], ["O", 0.1776, 0.8084, 0.6309], ["In", 0.6201, 0.0884, 0.8748], ["O", 0.8472, 0.679, 0.9621], ["O", 0.225, 0.0878, 0.6827], ["Hf", 0.4785, 0.5439, 0.83], ["O", 0.6586, 0.5067, 0.9095], ["O", 0.1614, 0.5068, 0.6919], ["In", 0.8653, 0.2502, 0.8267], ["O", 0.7509, 0.0687, 0.7478], ["O", 0.7063, 0.2671, 0.8518], ["In", 0.0477, 0.7643, 0.836], ["In", 0.1651, 0.6969, 0.7097], ["Hf", 0.6986, 0.7133, 0.7733], ["O", 0.0738, 0.2575, 0.7453], ["O", 0.6278, 0.5513, 0.8019], ["O", 0.5239, 0.7043, 0.6875], ["In", 0.142, 0.137, 0.8222], ["O", 0.9898, 0.9783, 0.6345], ["Hf", 0.7995, 0.5128, 0.938], ["O", 0.8603, 0.4136, 0.8024], ["O", 0.1607, 0.7026, 0.8622], ["O", 0.1931, 0.546, 0.7864], ["O", 0.1167, 0.0569, 0.7831], ["O", 0.9393, 0.6546, 0.9085], ["In", 0.005, 0.5596, 0.7748], ["O", 0.8295, 0.3488, 0.6812], ["O", 0.986, 0.5058, 0.7333], ["O", 0.9942, 0.0072, 0.9603], ["O", 0.3282, 0.1672, 0.9595], ["O", 0.2875, 0.1224, 0.7379], ["O", 0.2037, 0.3292, 0.6341], ["In", 0.9647, 0.3332, 0.7108], ["O", 0.8541, 0.8772, 0.7438], ["O", 0.9984, 0.4931, 0.6333], ["O", 0.3448, 0.8777, 0.6907], ["O", 0.3413, 0.5645, 0.8565], ["O", 0.3181, 0.3565, 0.9089], ["In", 0.8563, 0.0205, 0.6595], ["O", 0.7727, 0.616, 0.7501], ["In", 0.6716, 0.1762, 0.6605], ["In", 0.1276, 0.9238, 0.6547], ["O", 0.5647, 0.7382, 0.7483], ["O", 0.8117, 0.6386, 0.6337], ["O", 0.164, 0.352, 0.9604], ["Hf", 0.0082, 0.3684, 0.9364], ["O", 0.1648, 0.2032, 0.8627], ["In", 0.1808, 0.3857, 0.8756], ["O", 0.4938, 0.0145, 0.961], ["In", 0.7604, 0.6719, 0.8805], ["O", 0.5317, 0.4175, 0.8526], ["In", 0.4015, 0.079, 0.7042], ["In", 0.3791, 0.5521, 0.7147], ["O", 0.6489, 0.7196, 0.8518], ["In", 0.4902, 0.8417, 0.9378], ["In", 0.8267, 0.0052, 0.9359], ["In", 0.6804, 0.404, 0.8218], ["O", 0.0789, 0.7974, 0.7359], ["O", 0.3436, 0.6688, 0.9618], ["Hf", 0.8825, 0.7367, 0.717], ["O", 0.018, 0.2242, 0.802], ["Hf", 0.3495, 0.7364, 0.8772], ["O", 0.8217, 0.8526, 0.6889], ["In", 0.0037, 0.8381, 0.9346], ["O", 0.5149, 0.2327, 0.6716], ["In", 0.4733, 0.8363, 0.6607], ["In", 0.1599, 0.1847, 0.7127], ["In", 0.1999, 0.9374, 0.7667], ["In", 0.691, 0.8991, 0.7177], ["In", 0.4835, 0.3344, 0.8926], ["O", 0.5115, 0.4992, 0.9618], ["O", 0.3741, 0.428, 0.7531], ["O", 0.5068, 0.8911, 0.8554], ["In", 0.6665, 0.667, 0.6606], ["O", 0.7421, 0.5791, 0.6906], ["O", 0.0358, 0.9377, 0.8451], ["O", 0.3915, 0.9301, 0.7721], ["O", 0.5118, 0.7203, 0.8054], ["In", 0.3803, 0.5288, 0.9375], ["O", 0.8421, 0.1882, 0.9604], ["Hf", 0.2003, 0.3775, 0.7786], ["O", 0.56, 0.1975, 0.7343], ["O", 0.6646, 0.8621, 0.961], ["In", 0.3892, 0.7404, 0.7732], ["O", 0.5459, 0.2524, 0.7914], ["O", 0.6638, 0.0033, 0.6828], ["O", 0.1541, 0.017, 0.9114], ["O", 0.3015, 0.1349, 0.6298], ["O", 0.3424, 0.6618, 0.6342], ["O", 0.3097, 0.3653, 0.8114], ["O", 0.6676, 0.0284, 0.9138], ["O", 0.0001, 0.1847, 0.9143], ["In", 0.3251, 0.0082, 0.9321], ["O", 0.0225, 0.7325, 0.6836], ["In", 0.167, 0.4806, 0.6497], ["O", 0.2973, 0.6598, 0.7353], ["In", 0.917, 0.0596, 0.7695], ["O", 0.3576, 0.868, 0.9083], ["O", 0.456, 0.6881, 0.9073], ["O", 0.6667, 0.8308, 0.6359], ["O", 0.8165, 0.0462, 0.8562], ["O", 0.0045, 0.3769, 0.8578], ["In", 0.9729, 0.522, 0.879], ["Hf", 0.6747, 0.8964, 0.8293], ["Hf", 0.3763, 0.2904, 0.657], ["O", 0.9825, 0.1688, 0.6921], ["O", 0.5183, 0.0105, 0.6344], ["O", 0.6897, 0.0666, 0.8075], ["O", 0.8539, 0.863, 0.9062], ["O", 0.8001, 0.8836, 0.7991], ["O", 0.8282, 0.1636, 0.6344], ["O", 0.1432, 0.5, 0.9077], ["In", 0.4721, 0.3044, 0.7558], ["O", 0.5081, 0.4729, 0.6363], ["O", 0.1682, 0.8536, 0.9596], ["In", 0.1745, 0.1852, 0.9371], ["O", 0.8405, 0.3662, 0.9153], ["In", 0.8787, 0.5418, 0.6632], ["In", 0.9841, 0.0313, 0.8788], ["In", 0.6021, 0.1088, 0.7707], ["O", 0.6711, 0.3447, 0.9625], ["O", 0.5087, 0.1678, 0.9056], ["O", 0.9754, 0.4965, 0.9613], ["O", 0.3312, 0.3649, 0.6933]]}, "structure_after_r2scan": {"lattice_angstrom": [[9.567, 5.524, 0.0], [-9.567, 5.524, 0.0], [0.0, 0.0, 47.219]], "sites_fractional": [["Ga", 0.0051, 0.499, 0.5945], ["Ga", 0.1698, 0.8276, 0.5934], ["Ga", 0.0004, 0.9959, 0.5951], ["Ga", 0.1738, 0.3271, 0.5951], ["Ga", 0.3377, 0.6678, 0.5945], ["Ga", 0.3291, 0.1562, 0.5923], ["Ga", 0.5025, 0.4987, 0.5967], ["Ga", 0.6687, 0.833, 0.5961], ["Ga", 0.5009, 0.9995, 0.5954], ["Ga", 0.6679, 0.3331, 0.5865], ["Ga", 0.8352, 0.6658, 0.5953], ["Ga", 0.8371, 0.1661, 0.5955], ["N", 0.1697, 0.6613, 0.5797], ["N", 0.3369, 0.9957, 0.5795], ["N", 0.1647, 0.1609, 0.5797], ["N", 0.3382, 0.4989, 0.5814], ["N", 0.5039, 0.8346, 0.5813], ["N", 0.4986, 0.331, 0.5808], ["N", 0.667, 0.6645, 0.5818], ["N", 0.8344, 0.9985, 0.5814], ["N", 0.6697, 0.1662, 0.5807], ["N", 0.8375, 0.4997, 0.5806], ["N", 0.0007, 0.8299, 0.5808], ["N", 0.0056, 0.331, 0.5817], ["Ga", 0.1676, 0.6662, 0.5391], ["Ga", 0.3339, 0.9989, 0.539], ["Ga", 0.1652, 0.1659, 0.5391], ["Ga", 0.3338, 0.5, 0.54], ["Ga", 0.5006, 0.8333, 0.5399], ["Ga", 0.4978, 0.3337, 0.5387], ["Ga", 0.6664, 0.6667, 0.5402], ["Ga", 0.8335, 0.9993, 0.54], ["Ga", 0.6669, 0.1641, 0.5388], ["Ga", 0.8364, 0.5026, 0.5386], ["Ga", 0.0002, 0.8335, 0.5397], ["Ga", 0.0012, 0.3329, 0.5401], ["N", 0.0, 0.5, 0.5256], ["N", 0.1667, 0.8333, 0.5256], ["N", 0.0, 0.0, 0.5256], ["N", 0.1667, 0.3333, 0.5256], ["N", 0.3333, 0.6667, 0.5256], ["N", 0.3333, 0.1667, 0.5256], ["N", 0.5, 0.5, 0.5256], ["N", 0.6667, 0.8333, 0.5256], ["N", 0.5, 0.0, 0.5256], ["N", 0.6667, 0.3333, 0.5256], ["N", 0.8333, 0.6667, 0.5256], ["N", 0.8333, 0.1667, 0.5256], ["Ga", 0.0, 0.5, 0.4842], ["Ga", 0.1667, 0.8333, 0.4842], ["Ga", 0.0, 0.0, 0.4842], ["Ga", 0.1667, 0.3333, 0.4842], ["Ga", 0.3333, 0.6667, 0.4842], ["Ga", 0.3333, 0.1667, 0.4842], ["Ga", 0.5, 0.5, 0.4842], ["Ga", 0.6667, 0.8333, 0.4842], ["Ga", 0.5, 0.0, 0.4842], ["Ga", 0.6667, 0.3333, 0.4842], ["Ga", 0.8333, 0.6667, 0.4842], ["Ga", 0.8333, 0.1667, 0.4842], ["N", 0.1667, 0.6667, 0.4706], ["N", 0.3333, 1.0, 0.4706], ["N", 0.1667, 0.1667, 0.4706], ["N", 0.3333, 0.5, 0.4706], ["N", 0.5, 0.8333, 0.4706], ["N", 0.5, 0.3333, 0.4706], ["N", 0.6667, 0.6667, 0.4706], ["N", 0.8333, 1.0, 0.4706], ["N", 0.6667, 0.1667, 0.4706], ["N", 0.8333, 0.5, 0.4706], ["N", 0.0, 0.8333, 0.4706], ["N", 1.0, 0.3333, 0.4706], ["Ga", 0.1667, 0.6667, 0.4292], ["Ga", 0.3333, 1.0, 0.4292], ["Ga", 0.1667, 0.1667, 0.4292], ["Ga", 0.3333, 0.5, 0.4292], ["Ga", 0.5, 0.8333, 0.4292], ["Ga", 0.5, 0.3333, 0.4292], ["Ga", 0.6667, 0.6667, 0.4292], ["Ga", 0.8333, 1.0, 0.4292], ["Ga", 0.6667, 0.1667, 0.4292], ["Ga", 0.8333, 0.5, 0.4292], ["Ga", 0.0, 0.8333, 0.4292], ["Ga", 1.0, 0.3333, 0.4292], ["N", 0.0, 0.5, 0.4156], ["N", 0.1667, 0.8333, 0.4156], ["N", 0.0, 0.0, 0.4156], ["N", 0.1667, 0.3333, 0.4156], ["N", 0.3333, 0.6667, 0.4156], ["N", 0.3333, 0.1667, 0.4156], ["N", 0.5, 0.5, 0.4156], ["N", 0.6667, 0.8333, 0.4156], ["N", 0.5, 0.0, 0.4156], ["N", 0.6667, 0.3333, 0.4156], ["N", 0.8333, 0.6667, 0.4156], ["N", 0.8333, 0.1667, 0.4156], ["Ga", 0.0, 0.5, 0.3742], ["Ga", 0.1667, 0.8333, 0.3742], ["Ga", 0.0, 0.0, 0.3742], ["Ga", 0.1667, 0.3333, 0.3742], ["Ga", 0.3333, 0.6667, 0.3742], ["Ga", 0.3333, 0.1667, 0.3742], ["Ga", 0.5, 0.5, 0.3742], ["Ga", 0.6667, 0.8333, 0.3742], ["Ga", 0.5, 0.0, 0.3742], ["Ga", 0.6667, 0.3333, 0.3742], ["Ga", 0.8333, 0.6667, 0.3742], ["Ga", 0.8333, 0.1667, 0.3742], ["N", 0.1667, 0.6667, 0.3606], ["N", 0.3333, 1.0, 0.3606], ["N", 0.1667, 0.1667, 0.3606], ["N", 0.3333, 0.5, 0.3606], ["N", 0.5, 0.8333, 0.3606], ["N", 0.5, 0.3333, 0.3606], ["N", 0.6667, 0.6667, 0.3606], ["N", 0.8333, 1.0, 0.3606], ["N", 0.6667, 0.1667, 0.3606], ["N", 0.8333, 0.5, 0.3606], ["N", 0.0, 0.8333, 0.3606], ["N", 1.0, 0.3333, 0.3606], ["H", 0.3333, 1.0, 0.339], ["H", 0.1667, 0.1667, 0.339], ["H", 0.3333, 0.5, 0.339], ["H", 0.5, 0.8333, 0.339], ["H", 0.6667, 0.6667, 0.339], ["H", 0.6667, 0.1667, 0.339], ["H", 0.8333, 0.5, 0.339], ["H", 0.0, 0.8333, 0.339], ["H", 1.0, 0.3333, 0.339], ["Ga", 0.9958, 0.504, 0.0002], ["Ga", 0.1647, 0.8359, 0.9984], ["Ga", 0.9971, 0.0008, 1.0], ["Ga", 0.1659, 0.3377, 0.0004], ["Ga", 0.3306, 0.6661, 0.0003], ["Ga", 0.3324, 0.1686, 0.9984], ["Ga", 0.4993, 0.5007, 0.9993], ["Ga", 0.6625, 0.8345, 0.9998], ["Ga", 0.4951, 0.0007, 0.0008], ["Ga", 0.6624, 0.3347, 0.0018], ["Ga", 0.8311, 0.6708, 0.0012], ["Ga", 0.8321, 0.1696, 0.0004], ["N", 0.1639, 0.669, 0.0129], ["N", 0.3299, 0.0017, 0.0133], ["N", 0.1647, 0.169, 0.0125], ["N", 0.332, 0.5006, 0.0139], ["N", 0.4967, 0.8351, 0.0137], ["N", 0.4959, 0.3326, 0.0139], ["N", 0.6647, 0.67, 0.0136], ["N", 0.8313, 0.0023, 0.0132], ["N", 0.6646, 0.1672, 0.0135], ["N", 0.8298, 0.5025, 0.0142], ["N", 0.9995, 0.8364, 0.0135], ["N", 0.9984, 0.3369, 0.0134], ["Ga", 0.1665, 0.6675, 0.0545], ["Ga", 0.3325, 0.0003, 0.0546], ["Ga", 0.1669, 0.1671, 0.0544], ["Ga", 0.3335, 0.5001, 0.0549], ["Ga", 0.4997, 0.8335, 0.0549], ["Ga", 0.4988, 0.3331, 0.0549], ["Ga", 0.6661, 0.667, 0.0548], ["Ga", 0.8331, 0.0, 0.0548], ["Ga", 0.6663, 0.1665, 0.0551], ["Ga", 0.8331, 0.5005, 0.0553], ["Ga", 0.0005, 0.8339, 0.0548], ["Ga", 0.0001, 0.334, 0.0549], ["N", 0.0, 0.5, 0.0686], ["N", 0.1667, 0.8333, 0.0686], ["N", 0.0, 0.0, 0.0686], ["N", 0.1667, 0.3333, 0.0686], ["N", 0.3333, 0.6667, 0.0686], ["N", 0.3333, 0.1667, 0.0686], ["N", 0.5, 0.5, 0.0686], ["N", 0.6667, 0.8333, 0.0686], ["N", 0.5, 0.0, 0.0686], ["N", 0.6667, 0.3333, 0.0686], ["N", 0.8333, 0.6667, 0.0686], ["N", 0.8333, 0.1667, 0.0686], ["Ga", 0.0, 0.5, 0.11], ["Ga", 0.1667, 0.8333, 0.11], ["Ga", 0.0, 0.0, 0.11], ["Ga", 0.1667, 0.3333, 0.11], ["Ga", 0.3333, 0.6667, 0.11], ["Ga", 0.3333, 0.1667, 0.11], ["Ga", 0.5, 0.5, 0.11], ["Ga", 0.6667, 0.8333, 0.11], ["Ga", 0.5, 0.0, 0.11], ["Ga", 0.6667, 0.3333, 0.11], ["Ga", 0.8333, 0.6667, 0.11], ["Ga", 0.8333, 0.1667, 0.11], ["N", 0.1667, 0.6667, 0.1236], ["N", 0.3333, 1.0, 0.1236], ["N", 0.1667, 0.1667, 0.1236], ["N", 0.3333, 0.5, 0.1236], ["N", 0.5, 0.8333, 0.1236], ["N", 0.5, 0.3333, 0.1236], ["N", 0.6667, 0.6667, 0.1236], ["N", 0.8333, 1.0, 0.1236], ["N", 0.6667, 0.1667, 0.1236], ["N", 0.8333, 0.5, 0.1236], ["N", 0.0, 0.8333, 0.1236], ["N", 1.0, 0.3333, 0.1236], ["Ga", 0.1667, 0.6667, 0.165], ["Ga", 0.3333, 1.0, 0.165], ["Ga", 0.1667, 0.1667, 0.165], ["Ga", 0.3333, 0.5, 0.165], ["Ga", 0.5, 0.8333, 0.165], ["Ga", 0.5, 0.3333, 0.165], ["Ga", 0.6667, 0.6667, 0.165], ["Ga", 0.8333, 1.0, 0.165], ["Ga", 0.6667, 0.1667, 0.165], ["Ga", 0.8333, 0.5, 0.165], ["Ga", 0.0, 0.8333, 0.165], ["Ga", 1.0, 0.3333, 0.165], ["N", 0.0, 0.5, 0.1786], ["N", 0.1667, 0.8333, 0.1786], ["N", 0.0, 0.0, 0.1786], ["N", 0.1667, 0.3333, 0.1786], ["N", 0.3333, 0.6667, 0.1786], ["N", 0.3333, 0.1667, 0.1786], ["N", 0.5, 0.5, 0.1786], ["N", 0.6667, 0.8333, 0.1786], ["N", 0.5, 0.0, 0.1786], ["N", 0.6667, 0.3333, 0.1786], ["N", 0.8333, 0.6667, 0.1786], ["N", 0.8333, 0.1667, 0.1786], ["Ga", 0.0, 0.5, 0.22], ["Ga", 0.1667, 0.8333, 0.22], ["Ga", 0.0, 0.0, 0.22], ["Ga", 0.1667, 0.3333, 0.22], ["Ga", 0.3333, 0.6667, 0.22], ["Ga", 0.3333, 0.1667, 0.22], ["Ga", 0.5, 0.5, 0.22], ["Ga", 0.6667, 0.8333, 0.22], ["Ga", 0.5, 0.0, 0.22], ["Ga", 0.6667, 0.3333, 0.22], ["Ga", 0.8333, 0.6667, 0.22], ["Ga", 0.8333, 0.1667, 0.22], ["N", 0.1667, 0.6667, 0.2336], ["N", 0.3333, 1.0, 0.2336], ["N", 0.1667, 0.1667, 0.2336], ["N", 0.3333, 0.5, 0.2336], ["N", 0.5, 0.8333, 0.2336], ["N", 0.5, 0.3333, 0.2336], ["N", 0.6667, 0.6667, 0.2336], ["N", 0.8333, 1.0, 0.2336], ["N", 0.6667, 0.1667, 0.2336], ["N", 0.8333, 0.5, 0.2336], ["N", 0.0, 0.8333, 0.2336], ["N", 1.0, 0.3333, 0.2336], ["H", 0.3333, 1.0, 0.2552], ["H", 0.1667, 0.1667, 0.2552], ["H", 0.3333, 0.5, 0.2552], ["H", 0.5, 0.8333, 0.2552], ["H", 0.6667, 0.6667, 0.2552], ["H", 0.6667, 0.1667, 0.2552], ["H", 0.8333, 0.5, 0.2552], ["H", 0.0, 0.8333, 0.2552], ["H", 1.0, 0.3333, 0.2552], ["O", 0.843, 0.5819, 0.8516], ["O", 0.072, 0.7453, 0.7942], ["In", 0.6545, 0.1764, 0.9382], ["O", 0.1756, 0.8088, 0.6307], ["In", 0.6161, 0.0753, 0.8746], ["O", 0.8407, 0.6719, 0.9619], ["O", 0.2269, 0.0929, 0.6827], ["Hf", 0.4624, 0.533, 0.829], ["O", 0.6497, 0.4976, 0.9086], ["O", 0.175, 0.5156, 0.6925], ["In", 0.8508, 0.2436, 0.8259], ["O", 0.7137, 0.0265, 0.7489], ["O", 0.6935, 0.2554, 0.852], ["In", 0.0349, 0.7536, 0.836], ["In", 0.179, 0.7029, 0.7102], ["Hf", 0.7065, 0.6977, 0.7723], ["O", 0.0483, 0.2438, 0.7447], ["O", 0.6094, 0.5335, 0.7998], ["O", 0.5248, 0.7052, 0.6864], ["In", 0.1259, 0.1274, 0.822], ["O", 0.9914, 0.9806, 0.6342], ["Hf", 0.789, 0.5053, 0.9378], ["O", 0.8346, 0.3984, 0.8003], ["O", 0.1485, 0.6913, 0.8618], ["O", 0.1625, 0.5304, 0.784], ["O", 0.1031, 0.0534, 0.7826], ["O", 0.9312, 0.6445, 0.9085], ["In", 0.9592, 0.5546, 0.7715], ["O", 0.8315, 0.3512, 0.6806], ["O", 0.9953, 0.5127, 0.7313], ["O", 0.9885, 0.9995, 0.9601], ["O", 0.3214, 0.1605, 0.9593], ["O", 0.2749, 0.1147, 0.7381], ["O", 0.2094, 0.3316, 0.6339], ["In", 0.9732, 0.3411, 0.7089], ["O", 0.8564, 0.8696, 0.7433], ["O", 0.0065, 0.495, 0.6335], ["O", 0.3494, 0.8836, 0.6897], ["O", 0.3298, 0.5546, 0.8562], ["O", 0.3086, 0.3465, 0.9084], ["In", 0.8585, 0.0228, 0.6595], ["O", 0.8132, 0.6177, 0.7536], ["In", 0.6721, 0.176, 0.6607], ["In", 0.1324, 0.9293, 0.6544], ["O", 0.5768, 0.6851, 0.7429], ["O", 0.8129, 0.6366, 0.6336], ["O", 0.1583, 0.346, 0.9599], ["Hf", 0.0005, 0.3612, 0.9365], ["O", 0.1488, 0.1921, 0.8624], ["In", 0.1691, 0.376, 0.8752], ["O", 0.4882, 0.007, 0.9609], ["In", 0.7479, 0.6633, 0.8798], ["O", 0.516, 0.407, 0.8521], ["In", 0.3991, 0.0813, 0.7046], ["In", 0.3901, 0.5545, 0.7166], ["O", 0.6364, 0.7074, 0.8502], ["In", 0.4834, 0.8323, 0.9377], ["In", 0.8198, 0.9965, 0.9363], ["In", 0.6604, 0.3873, 0.8224], ["O", 0.0879, 0.8015, 0.7345], ["O", 0.3375, 0.6607, 0.9618], ["Hf", 0.8926, 0.7387, 0.7158], ["O", 0.9971, 0.2092, 0.8017], ["Hf", 0.3364, 0.7257, 0.8775], ["O", 0.8276, 0.8546, 0.6885], ["In", 0.9973, 0.829, 0.9342], ["O", 0.517, 0.2343, 0.672], ["In", 0.4782, 0.8399, 0.6599], ["In", 0.1599, 0.1892, 0.713], ["In", 0.1851, 0.9325, 0.7677], ["In", 0.678, 0.877, 0.7166], ["In", 0.474, 0.3235, 0.8924], ["O", 0.5075, 0.4942, 0.9615], ["O", 0.3426, 0.4032, 0.753], ["O", 0.4919, 0.879, 0.8551], ["In", 0.6701, 0.6679, 0.6603], ["O", 0.7488, 0.5821, 0.6911], ["O", 0.0198, 0.9265, 0.8447], ["O", 0.3704, 0.9229, 0.7758], ["O", 0.4876, 0.7091, 0.8051], ["In", 0.3715, 0.5182, 0.9375], ["O", 0.8362, 0.1811, 0.9602], ["Hf", 0.1739, 0.3631, 0.7783], ["O", 0.5486, 0.1936, 0.7365], ["O", 0.6578, 0.8525, 0.961], ["In", 0.3457, 0.7249, 0.7778], ["O", 0.519, 0.231, 0.7938], ["O", 0.6684, 0.0034, 0.6826], ["O", 0.1479, 0.0076, 0.9111], ["O", 0.3053, 0.1374, 0.63], ["O", 0.3467, 0.6658, 0.6337], ["O", 0.2902, 0.3579, 0.8111], ["O", 0.6598, 0.0175, 0.914], ["O", 0.9901, 0.1741, 0.9139], ["In", 0.3191, 0.0004, 0.9323], ["O", 0.0293, 0.736, 0.6833], ["In", 0.1771, 0.485, 0.6502], ["O", 0.3307, 0.6889, 0.7354], ["In", 0.8966, 0.0459, 0.7689], ["O", 0.3477, 0.8572, 0.9085], ["O", 0.4458, 0.6769, 0.907], ["O", 0.6693, 0.8315, 0.6355], ["O", 0.7973, 0.0321, 0.8561], ["O", 0.9936, 0.3686, 0.8566], ["In", 0.9596, 0.5102, 0.8787], ["Hf", 0.657, 0.883, 0.8282], ["Hf", 0.3782, 0.2934, 0.6572], ["O", 0.9949, 0.1822, 0.6893], ["O", 0.5199, 0.0134, 0.634], ["O", 0.6772, 0.057, 0.8073], ["O", 0.8444, 0.8525, 0.9059], ["O", 0.7821, 0.8684, 0.7983], ["O", 0.8266, 0.1632, 0.6341], ["O", 0.1324, 0.4904, 0.9071], ["In", 0.447, 0.2877, 0.7591], ["O", 0.5111, 0.4747, 0.6362], ["O", 0.1622, 0.8462, 0.9596], ["In", 0.1665, 0.1759, 0.9366], ["O", 0.8315, 0.357, 0.915], ["In", 0.887, 0.5458, 0.6627], ["In", 0.9679, 0.0212, 0.8783], ["In", 0.582, 0.0926, 0.7715], ["O", 0.6655, 0.3375, 0.9624], ["O", 0.5011, 0.1584, 0.9054], ["O", 0.9694, 0.4898, 0.9611], ["O", 0.3351, 0.3681, 0.6937]]}, "definitions": "The barrier for holes is the channel's valence edge less the insulator's, and that for electrons is the insulator's conduction edge less the channel's. By our own rule, the glass's valence edge passes over one filled level for every 20 anions, which in oxides usually puts it 0.2 to 0.7 eV under the highest, and with nitrogen can put it further. Its conduction edge passes over up to as many empty levels that are spread over fewer than ten atoms.", "run_times": ["r²SCAN and HSE06 on the channel's crystal (4 atoms): 11 s on 16 vCPUs (Intel Xeon).", "melt, quench and vibrations of the glass with PET-MAD, 6 runs (117 atoms): 931 to 2,139 s each on 4 vCPUs (AMD EPYC, Intel Xeon).", "r²SCAN relaxation of the glass in the DFT code, 6 runs (117 atoms): 132 to 347 s each on 16 vCPUs (AMD EPYC, Intel Xeon).", "levels of the glass in the DFT code, once with HSE06 and twice with dielectric-dependent PBE0, 6 runs (117 atoms): 385 to 1,039 s each on 16 vCPUs (AMD EPYC, Intel Xeon).", "melt and quench of the insulator on the channel with PET-MAD, 10 runs (294 atoms): 788 to 3,379 s each on 16 vCPUs (AMD EPYC, Intel Xeon).", "r²SCAN relaxation of the stack in the DFT code, 10 runs (384 atoms): 342 to 1,810 s each on 16 vCPUs (AMD EPYC, Intel Xeon)."]}